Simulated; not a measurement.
{"material": "amorphous SiO₂/largely crystalline HfO₂ with an oxide layer of 75% B and 25% Tm", "family": "dipole layers between amorphous silica and largely crystalline hafnia", "design": {"dopant": "Tm", "codopant": "B", "share": 75}, "added_cations_1e14_per_cm2": {"B": 5.44, "Tm": 1.81}, "method": "Learned potentials made this structure. NEP89 quenched the two films, and PET-MAD relaxed them, and then, with every mass set to 25 u, melted the middle of the stack at 5000 K, held it at 3200 K for 4.5 ps, cooled it to 1400 K in 9 ps and then to 100 K, and relaxed it. r²SCAN in our DFT code at 500 eV (PAW, Γ point, dipole correction) then relaxed it for up to 12 steps, towards 0.12 eV/Å. Atoms tagged 0 stayed where the potentials put them, and those tagged 2 moved as one body. The undoped stacks' and crystalline oxides' values were calculated beforehand in our DFT code, with the same PAW files. A threshold shift is the vacuum step of a blank, which is the same stack with a layer of HfO₂, less this stack's. The learned potential is poor for open 4f shells, so it melted Lu in place of Tm, and only the DFT relaxation tells the two apart. There Tm is trivalent, with its 4f electrons held in the core, so their levels are left out of the gap.", "check_against_measurements": "This method missed its check: for six elements, differences between mean shifts were 0.32 V off, where 0.25 was allowed and predicting no change gives 0.44. That supports a large change's direction, and not its size. The other quantities are unchecked. No measured shift was compared for B. No measured shift was compared for Tm.", "limits": "There is no silicon channel, gate metal or fixed charge, and the layer was put at the interface by hand. The potentials have no explicit long-range electrostatics. PET-MAD's energies favour large dipoles more than r²SCAN's do, so it probably exaggerates differences between layers. The slab's free faces can set its gap. The melt's height is fixed by an assumed volume for each oxide, which the added thickness mostly repeats.", "note": "This is one small glass. Its step scatters from glass to glass by 0.6 to 1.2 V, depending on the layer, so only the mean of many is a prediction. A state's shares are as our DFT code divides it among the atoms, and another division would give other shares.", "caution": "Some of these results are doubtful; see the notes after them.", "zero_of_the_shifts": "The blank only adds HfO₂ to HfO₂, which should shift nothing, yet its vacuum step lies 0.26 ± 0.05 V from that of the stack with no layer, for an unknown cause. So the zero of these shifts is unsure by about that much, and those from the blank were mostly more negative than the measured ones. This layer's mean shift is negative from the blank and positive from the stack with no layer, so the calculation doesn't show which way it moves a threshold.", "threshold_shift_of_all_cells_V": {"mean": -0.228, "standard_error": 0.086, "cells": 127, "mean_from_the_stack_with_no_layer": 0.036}, "r2SCAN": {"vacuum_step_hafnia_less_silica_eV": -1.555, "slab_gap_eV": 4.093, "highest_filled_state_shares": {"O": 0.95, "Si": 0.02, "Hf": 0.0, "B": 0.0, "Tm": 0.02}, "lowest_empty_state_shares": {"O": 0.39, "Si": 0.0, "Hf": 0.61, "B": 0.0, "Tm": 0.0}, "threshold_shift_V": -0.275, "largest_force_left_eV_per_angstrom": 0.058, "dopants": {"B": {"effective_coordination_number": 2.99, "oxygen_bond_angstrom": 1.37, "share_of_its_oxygens_on_Si": 0.29, "share_of_its_oxygens_on_Hf": 0.65}, "Tm": {"effective_coordination_number": 4.56, "oxygen_bond_angstrom": 2.156, "share_of_its_oxygens_on_Si": 0.6, "share_of_its_oxygens_on_Hf": 0.5}}, "Si_O_Si_bridges": 41, "oxygens_on_one_Si": 14, "O_O_bonds": 0}, "structure_from_the_learned_potentials": {"cell_angstrom": [10.5, 10.5, 29.0], "elements": "O O Si O O Si O O O O Si Si O Si O O Si Si Si O Si O O O Si Si O O O O Si Si O O O O Si O O O O O Si O Si Si O Si O O O O Si O O O O O O O O Si O Si Si Si O O Si O O O O O Hf O O O O O O Hf Hf Hf Hf O Hf Hf O O O O O O O Hf O Hf O O O O O O Hf O Hf Hf O O Hf O Hf O O O O O Hf Hf Hf O O Hf O O O Hf O O O Hf Hf O O Hf O O O O Hf Hf O O O O O O B O O O B O O B Tm B Tm O O B O B", "tags": "10011100110111100111001010010100011010000001010000110001011001111111010121122121211112211111222221211221122211222122111111112222111221221211222211111111111111111111", "positions_angstrom": [[8.839, 3.477, 9.786], [4.109, 6.675, 7.534], [1.584, 4.051, 8.058], [9.184, 0.322, 11.852], [5.061, 3.401, 10.298], [1.925, 3.532, 10.81], [2.352, 7.379, 5.781], [8.678, 5.124, 7.675], [2.58, 2.146, 10.195], [8.693, 3.062, 12.419], [1.629, 8.667, 6.502], [9.416, 6.649, 12.626], [8.294, 6.213, 13.684], [1.6, 8.73, 9.736], [3.853, 6.786, 15.254], [1.655, 8.47, 8.128], [7.398, 9.168, 8.591], [2.914, 6.299, 11.485], [8.156, 1.465, 12.348], [7.681, 1.262, 13.87], [3.836, 0.393, 6.359], [2.869, 3.189, 7.59], [2.423, 4.735, 11.854], [0.127, 3.354, 7.893], [3.401, 6.448, 16.804], [7.943, 5.652, 6.311], [7.91, 9.407, 5.491], [0.119, 9.214, 10.208], [6.96, 10.434, 7.67], [2.066, 7.419, 10.633], [5.672, 6.67, 7.954], [6.789, 10.482, 6.05], [5.194, 10.15, 5.809], [2.565, 10.016, 9.943], [4.059, 10.124, 16.294], [5.534, 3.272, 6.716], [9.227, 9.387, 11.025], [0.074, 8.82, 6.014], [6.182, 8.06, 8.65], [6.534, 6.389, 6.623], [7.602, 4.289, 5.438], [2.514, 9.981, 6.107], [3.943, 3.288, 6.36], [4.753, 0.815, 10.428], [9.007, 8.393, 6.216], [2.721, 10.047, 15.31], [3.984, 0.674, 7.965], [2.973, 6.073, 6.528], [8.116, 2.613, 7.341], [3.692, 1.853, 5.606], [0.461, 3.133, 11.36], [1.754, 4.523, 9.563], [9.042, 3.619, 8.189], [3.614, 4.779, 5.706], [7.008, 1.477, 5.405], [6.474, 5.035, 11.678], [8.846, 6.849, 5.664], [4.279, 6.062, 10.688], [9.458, 5.436, 11.453], [8.65, 8.45, 7.815], [5.913, 5.393, 8.922], [3.416, 0.826, 9.54], [6.893, 1.648, 11.384], [9.518, 3.862, 11.209], [5.34, 2.086, 11.228], [5.487, 4.98, 10.441], [9.026, 8.088, 11.943], [4.687, 2.352, 12.675], [7.038, 2.917, 6.175], [7.94, 9.555, 10.04], [1.665, 5.462, 7.28], [3.214, 6.829, 13.022], [0.545, 5.984, 23.588], [5.665, 3.789, 14.963], [3.138, 4.444, 19.276], [8.185, 7.725, 21.58], [5.465, 0.73, 21.775], [3.816, 2.549, 19.85], [8.23, 2.474, 23.534], [7.069, 9.541, 19.381], [0.54, 2.484, 23.594], [0.408, 9.71, 17.915], [2.545, 7.637, 19.591], [0.19, 5.705, 17.877], [6.591, 3.127, 16.614], [0.538, 9.487, 23.595], [6.937, 4.225, 23.161], [8.624, 7.876, 19.243], [1.59, 3.924, 18.034], [8.89, 9.008, 17.388], [4.693, 1.981, 16.434], [6.669, 7.092, 18.618], [8.185, 4.223, 21.576], [8.229, 9.47, 23.54], [5.464, 4.23, 21.771], [1.687, 7.735, 23.166], [0.215, 0.732, 21.778], [3.177, 0.621, 19.466], [2.935, 7.741, 21.579], [8.179, 3.897, 15.525], [6.628, 9.03, 16.66], [8.185, 0.722, 21.582], [5.464, 7.733, 21.773], [9.36, 2.409, 20.054], [5.531, 8.86, 18.301], [0.212, 7.735, 21.779], [4.349, 2.481, 22.06], [6.936, 7.726, 23.164], [1.426, 9.635, 16.202], [7.329, 1.352, 16.19], [1.685, 0.735, 23.169], [8.234, 5.969, 23.534], [9.6, 2.479, 22.063], [4.88, 0.453, 18.238], [5.788, 2.478, 23.588], [2.981, 9.486, 23.539], [9.683, 0.881, 17.982], [1.832, 1.106, 18.054], [8.223, 3.976, 19.482], [0.402, 2.438, 17.474], [3.944, 2.594, 14.495], [4.206, 9.298, 19.948], [2.716, 0.972, 14.6], [8.229, 0.739, 19.421], [2.936, 4.233, 21.575], [2.986, 5.985, 23.53], [2.983, 2.488, 23.537], [9.602, 5.979, 22.062], [10.289, 5.037, 15.808], [9.551, 9.591, 19.927], [4.062, 6.104, 20.006], [9.598, 9.482, 22.066], [6.934, 0.725, 23.166], [8.598, 6.434, 17.533], [5.792, 5.979, 23.585], [4.353, 5.982, 22.057], [9.206, 5.911, 19.894], [0.214, 4.23, 21.777], [0.234, 7.716, 18.491], [3.728, 7.717, 17.822], [1.69, 4.232, 23.164], [4.348, 9.482, 22.064], [5.787, 9.478, 23.592], [2.935, 0.739, 21.582], [1.601, 5.868, 19.472], [1.773, 6.389, 16.62], [2.579, 3.859, 14.601], [3.97, 5.11, 17.478], [7.337, 6.098, 17.905], [9.574, 3.928, 18.044], [3.078, 8.851, 14.245], [6.894, 4.795, 17.965], [3.435, 7.559, 14.16], [8.334, 9.944, 15.275], [7.13, 2.371, 18.738], [4.554, 0.729, 16.932], [1.458, 5.558, 14.578], [7.806, 0.69, 15.107], [7.188, 4.523, 13.541], [1.782, 9.529, 19.426], [10.243, 2.69, 15.645], [7.945, 9.302, 16.44], [0.401, 6.668, 13.217], [9.547, 3.88, 15.653]]}, "structure_after_r2SCAN": {"cell_angstrom": [10.5, 10.5, 29.0], "elements": "O O Si O O Si O O O O Si Si O Si O O Si Si Si O Si O O O Si Si O O O O Si Si O O O O Si O O O O O Si O Si Si O Si O O O O Si O O O O O O O O Si O Si Si Si O O Si O O O O O Hf O O O O O O Hf Hf Hf Hf O Hf Hf O O O O O O O Hf O Hf O O O O O O Hf O Hf Hf O O Hf O Hf O O O O O Hf Hf Hf O O Hf O O O Hf O O O Hf Hf O O Hf O O O O Hf Hf O O O O O O B O O O B O O B Tm B Tm O O B O B", "tags": "10011100110111100111001010010100011010000001010000110001011001111111010121122121211112211111222221211221122211222122111111112222111221221211222211111111111111111111", "positions_angstrom": [[8.829, 3.46, 9.782], [4.109, 6.675, 7.534], [1.584, 4.051, 8.058], [9.302, 0.214, 11.844], [5.268, 3.282, 10.207], [1.92, 3.449, 10.802], [2.352, 7.379, 5.781], [8.678, 5.124, 7.675], [2.66, 2.114, 10.206], [8.726, 2.92, 12.405], [1.629, 8.667, 6.502], [9.506, 6.603, 12.657], [8.403, 6.221, 13.753], [1.647, 8.681, 9.735], [4.299, 6.64, 15.108], [1.655, 8.47, 8.128], [7.398, 9.168, 8.591], [2.921, 6.191, 11.45], [8.23, 1.315, 12.324], [7.732, 1.049, 13.824], [3.836, 0.393, 6.359], [2.869, 3.189, 7.59], [2.336, 4.657, 11.894], [0.127, 3.354, 7.893], [3.791, 6.209, 16.614], [7.943, 5.652, 6.311], [7.91, 9.407, 5.491], [0.162, 9.123, 10.196], [6.96, 10.434, 7.67], [2.144, 7.362, 10.61], [5.672, 6.67, 7.954], [6.789, 10.482, 6.05], [5.194, 10.15, 5.809], [2.602, 9.97, 9.958], [4.428, 9.912, 16.168], [5.534, 3.272, 6.716], [9.274, 9.295, 11.003], [0.074, 8.82, 6.014], [6.182, 8.06, 8.65], [6.534, 6.389, 6.623], [7.602, 4.289, 5.438], [2.514, 9.981, 6.107], [3.943, 3.288, 6.36], [4.807, 0.721, 10.411], [9.007, 8.393, 6.216], [3.092, 9.856, 15.19], [3.984, 0.674, 7.965], [2.973, 6.073, 6.528], [8.116, 2.613, 7.341], [3.692, 1.853, 5.606], [0.461, 2.994, 11.305], [1.756, 4.477, 9.581], [9.042, 3.619, 8.189], [3.614, 4.779, 5.706], [7.008, 1.477, 5.405], [6.54, 4.996, 11.653], [8.846, 6.849, 5.664], [4.246, 5.822, 10.663], [9.485, 5.296, 11.572], [8.65, 8.45, 7.815], [5.913, 5.393, 8.922], [3.458, 0.773, 9.547], [7.012, 1.459, 11.305], [9.528, 3.747, 11.208], [5.488, 1.978, 11.152], [5.556, 4.88, 10.416], [9.062, 7.982, 11.896], [4.884, 2.306, 12.603], [7.038, 2.917, 6.175], [7.976, 9.506, 10.041], [1.665, 5.462, 7.28], [3.329, 6.636, 12.99], [0.967, 5.745, 23.428], [5.938, 3.637, 14.936], [3.544, 4.208, 19.102], [8.607, 7.486, 21.42], [5.887, 0.491, 21.615], [4.21, 2.312, 19.685], [8.652, 2.234, 23.374], [7.477, 9.308, 19.237], [0.962, 2.245, 23.434], [0.806, 9.485, 17.775], [2.968, 7.399, 19.435], [0.596, 5.475, 17.685], [6.929, 2.918, 16.524], [0.96, 9.247, 23.435], [7.359, 3.985, 23.001], [9.038, 7.646, 19.085], [1.992, 3.685, 17.866], [9.274, 8.813, 17.239], [5.044, 1.771, 16.343], [7.082, 6.864, 18.466], [8.607, 3.983, 21.416], [8.652, 9.231, 23.38], [5.886, 3.99, 21.611], [2.109, 7.496, 23.006], [0.637, 0.493, 21.618], [3.583, 0.386, 19.301], [3.357, 7.502, 21.419], [8.476, 3.687, 15.385], [7.006, 8.792, 16.518], [8.607, 0.482, 21.422], [5.886, 7.494, 21.613], [9.776, 2.171, 19.898], [5.941, 8.61, 18.166], [0.635, 7.495, 21.619], [4.771, 2.241, 21.901], [7.358, 7.486, 23.004], [1.801, 9.396, 16.054], [7.68, 1.124, 16.163], [2.107, 0.495, 23.009], [8.656, 5.73, 23.375], [10.022, 2.24, 21.903], [5.303, 0.212, 18.102], [6.21, 2.239, 23.428], [3.403, 9.247, 23.379], [10.108, 0.674, 17.828], [2.24, 0.875, 17.895], [8.658, 3.746, 19.33], [0.819, 2.211, 17.255], [4.235, 2.45, 14.455], [4.613, 9.051, 19.795], [3.049, 0.803, 14.531], [8.636, 0.516, 19.245], [3.358, 3.993, 21.415], [3.408, 5.746, 23.37], [3.405, 2.248, 23.377], [10.024, 5.739, 21.902], [10.607, 4.802, 15.634], [9.972, 9.363, 19.761], [4.478, 5.859, 19.84], [10.02, 9.242, 21.906], [7.356, 0.486, 23.006], [9.002, 6.207, 17.38], [6.214, 5.739, 23.425], [4.775, 5.742, 21.897], [9.63, 5.675, 19.738], [0.636, 3.99, 21.617], [0.617, 7.479, 18.306], [4.117, 7.462, 17.659], [2.112, 3.993, 23.004], [4.77, 9.243, 21.904], [6.209, 9.238, 23.432], [3.358, 0.5, 21.422], [2.019, 5.643, 19.281], [2.168, 6.143, 16.4], [2.864, 3.695, 14.605], [4.362, 4.873, 17.301], [7.747, 5.87, 17.754], [9.991, 3.682, 17.878], [3.467, 8.692, 14.107], [7.297, 4.572, 17.838], [3.754, 7.386, 14.067], [8.664, 9.761, 15.128], [7.524, 2.162, 18.639], [4.939, 0.504, 16.809], [1.707, 5.383, 14.33], [8.058, 0.478, 15.033], [7.347, 4.492, 13.507], [2.198, 9.284, 19.265], [10.527, 2.453, 15.471], [8.32, 9.085, 16.29], [0.517, 6.642, 13.16], [9.846, 3.65, 15.498]]}, "notes_on_the_results": {"known_limit": "Where our DFT code holds a lanthanide's 4f shell in the core, it uses pslibrary's PAW files with an added f projector. That projector was set by agreement with VASP, so a repeat in VASP isn't wholly independent. "}, "run_times": ["melt and quench of 2 cells with the learned potential PET-MAD, 64 runs (164 atoms): 2,099 to 4,952 s each on 4 vCPUs (AMD EPYC, Intel Xeon).", "r²SCAN relaxation in our DFT code, 128 runs (164 atoms): 104 to 811 s each on 16 vCPUs (AMD EPYC, Intel Xeon).", "HSE06 single point in our DFT code, 4 runs (164 atoms): 453 to 1,046 s each on 16 vCPUs (AMD EPYC, Intel Xeon)."]}